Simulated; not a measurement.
{"formula": "SrCaSe2", "space_group": "P4/mmm", "property": "effective masses", "method": {"name": "r²SCAN+rVV10 without spin–orbit coupling or phonons, as the bare bands' conductivity masses, averaged over each edge's carriers at 300 K", "program": "The DFT code and BoltzTraP2 26.3.1", "known_error": "In our tests against HSE06 with spin–orbit coupling, r²SCAN's mean masses were 8% off for the electrons of 12 semiconductors and 13% off for the holes of nine, which were mostly too light."}, "notes": ["A carrier's mass is the harmonic mean over directions.", "The distance to the next band is the least at one k-point, among the states within 0.1 eV of the edge.", "Spin–orbit coupling splits a degenerate valence top, and can make the holes' density-of-states mass lighter.", "The remaining notes are on the crystal's structure and ground state.", "The gap in r²SCAN+rVV10 is typically 20 to 30% too narrow, by our tests."], "caution": "Some of these results are doubtful; see the notes after them.", "structure": {"cell": {"a": 4.307, "c": 6.087}, "sites": [["Sr", "1a", 0, 0, 0], ["Ca", "1d", 0.5, 0.5, 0.5], ["Se", "1b", 0, 0, 0.5], ["Se", "1c", 0.5, 0.5, 0]], "relaxed_in": "r²SCAN+rVV10", "starting_structure": "a calculated one from the Alexandria database"}, "values": {"electron_mass_mₑ": 0.4, "electron_density_of_states_mass_mₑ": 0.99, "effective_density_of_conduction_states_at_300_K_per_cm3": 2.5e+19, "conduction_bottom_at": "Γ", "distance_to_the_next_conduction_band_eV": 0.0, "hole_mass_mₑ": 0.78, "hole_masses_by_direction_mₑ": {"in the ab plane": 0.77, "along c": 0.8}, "hole_density_of_states_mass_mₑ": 1.6, "effective_density_of_valence_states_at_300_K_per_cm3": 4.9e+19, "valence_top_at": "Γ", "distance_to_the_next_valence_band_eV": 0.0}, "ground_state": {"method": "r²SCAN+rVV10", "program": "dft", "energy_above_hull_meV_per_atom": 28, "magnetic_order": "none"}, "notes_on_the_results": {"notes": ["Three bands meet at the valence top, to within 5 meV.", "With spin–orbit coupling the conduction bottom is at M, so the electrons' masses may differ from these.", "The remaining notes are on the crystal's structure and ground state.", "Another structure of this formula, one from Alexandria in space group R-3m, lies 18 meV per atom below the crystal."]}, "run_times": {"this_property": ["r²SCAN+rVV10 single point with band energies, 6 runs (4 atoms, 96 k-points): from 6 s (bands at 60 k-points) to 11 s (bands at 320 k-points) on 4 vCPUs (AMD EPYC), summing to 53 s.", "BoltzTraP2, band interpolation and Boltzmann transport (4 atoms, 5 bands, 594 irreducible k-points): 23 s on 4 vCPUs (Intel Xeon).", "Together these used 5.1 vCPU-minutes."]}}